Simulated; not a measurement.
{"formula": "CuGe2P3", "space_group": "Cc", "property": "Raman spectrum", "method": {"name": "harmonic modes at Γ, from force constants, Born charges and Raman tensors by perturbation theory in r²SCAN, with Placzek's formula for a powder's areas at 532 nm and 300 K, off resonance", "program": "The DFT code, with our own scripts for the modes, their symmetries and their areas", "known_error": "In our tests on 40 insulators, half of 110 measured Raman lines were met within 1.4%, and nine in ten within 7%."}, "notes": ["Strongest means of largest area. Widths aren't calculated, and a narrow line may stand taller.", "Only a few kinds of bond are examined in naming a mode's motion, so it may also stretch others.", "Copper's filled 3d levels lie too high in r²SCAN, which often makes the gap far too narrow, so the electrons' response may be several times too large.", "Stability away from Γ wasn't calculated."], "caution": "Some of these results are doubtful; see the notes after them.", "values": {"lines_allowed_by_symmetry": 33, "strongest_line_cm-1": null, "strongest_line_percent_of_area": null, "strongest_line_efficiency_1e-9_per_cm_per_sr": null, "total_efficiency_1e-9_per_cm_per_sr": null, "lines": [{"frequency_cm-1": 82, "symmetry": "A′", "area_percent_of_strongest": null, "kinetic_energy_and_motion": "Ge 43%, Cu 30%, P 27%"}, {"frequency_cm-1": 84, "symmetry": "A″", "area_percent_of_strongest": null, "kinetic_energy_and_motion": "Ge 47%, P 27%, Cu 26%"}, {"frequency_cm-1": 104, "symmetry": "A″", "area_percent_of_strongest": null, "kinetic_energy_and_motion": "Cu 49%, Ge 27%, P 24%"}, {"frequency_cm-1": 111, "symmetry": "A′", "area_percent_of_strongest": null, "kinetic_energy_and_motion": "Ge 51%, Cu 27%, P 22%"}, {"frequency_cm-1": 120, "symmetry": "A′", "area_percent_of_strongest": null, "kinetic_energy_and_motion": "Ge 46%, Cu 35%, P 19%"}, {"frequency_cm-1": 125, "symmetry": "A″", "area_percent_of_strongest": null, "kinetic_energy_and_motion": "Ge 56%, Cu 24%, P 20%"}, {"frequency_cm-1": 144, "symmetry": "A″", "area_percent_of_strongest": null, "kinetic_energy_and_motion": "Cu 43%, Ge 42%, P 16%"}, {"frequency_cm-1": 145, "symmetry": "A′", "area_percent_of_strongest": null, "kinetic_energy_and_motion": "Ge 51%, Cu 31%, P 18%"}, {"frequency_cm-1": 153, "symmetry": "A′", "area_percent_of_strongest": null, "kinetic_energy_and_motion": "Ge 59%, Cu 26%"}, {"frequency_cm-1": 154, "symmetry": "A″", "area_percent_of_strongest": null, "kinetic_energy_and_motion": "Ge 68%, Cu 16%, P 16%"}, {"frequency_cm-1": 198, "symmetry": "A′", "area_percent_of_strongest": null, "kinetic_energy_and_motion": "Ge 51%, Cu 43%"}, {"frequency_cm-1": 201, "symmetry": "A″", "area_percent_of_strongest": null, "kinetic_energy_and_motion": "Ge 69%, Cu 27%"}, {"frequency_cm-1": 203, "symmetry": "A″", "area_percent_of_strongest": null, "kinetic_energy_and_motion": "Cu 52%, Ge 43%"}, {"frequency_cm-1": 205, "symmetry": "A′", "area_percent_of_strongest": null, "kinetic_energy_and_motion": "Ge 63%, Cu 30%"}, {"frequency_cm-1": 224, "symmetry": "A″", "area_percent_of_strongest": null, "kinetic_energy_and_motion": "Ge 81%"}, {"frequency_cm-1": 325, "symmetry": "A″", "area_percent_of_strongest": null, "kinetic_energy_and_motion": "P 96%; stretches Cu–P and Ge–P"}, {"frequency_cm-1": 327, "symmetry": "A″", "area_percent_of_strongest": null, "kinetic_energy_and_motion": "P 92%; stretches Ge–P"}, {"frequency_cm-1": 329, "symmetry": "A′", "area_percent_of_strongest": null, "kinetic_energy_and_motion": "P 94%; stretches Cu–P"}, {"frequency_cm-1": 333, "symmetry": "A′", "area_percent_of_strongest": null, "kinetic_energy_and_motion": "P 84%; stretches Cu–P"}, {"frequency_cm-1": 336, "symmetry": "A′", "area_percent_of_strongest": null, "kinetic_energy_and_motion": "P 89%"}, {"frequency_cm-1": 338, "symmetry": "A″", "area_percent_of_strongest": null, "kinetic_energy_and_motion": "P 82%; stretches Cu–P and Ge–P"}, {"frequency_cm-1": 343, "symmetry": "A″", "area_percent_of_strongest": null, "kinetic_energy_and_motion": "P 78%, Ge 15%; stretches Ge–P and Cu–P"}, {"frequency_cm-1": 350, "symmetry": "A′", "area_percent_of_strongest": null, "kinetic_energy_and_motion": "P 79%, Ge 21%; stretches Ge–P"}, {"frequency_cm-1": 352, "symmetry": "A′", "area_percent_of_strongest": null, "kinetic_energy_and_motion": "P 75%, Ge 21%; stretches Ge–P"}, {"frequency_cm-1": 360, "symmetry": "A″", "area_percent_of_strongest": null, "kinetic_energy_and_motion": "P 80%, Ge 18%; stretches Ge–P"}, {"frequency_cm-1": 361, "symmetry": "A″", "area_percent_of_strongest": null, "kinetic_energy_and_motion": "P 90%; stretches Ge–P"}, {"frequency_cm-1": 364, "symmetry": "A′", "area_percent_of_strongest": null, "kinetic_energy_and_motion": "P 78%, Ge 20%; stretches Ge–P"}, {"frequency_cm-1": 370, "symmetry": "A′", "area_percent_of_strongest": null, "kinetic_energy_and_motion": "P 72%, Ge 26%; stretches Ge–P"}, {"frequency_cm-1": 376, "symmetry": "A″", "area_percent_of_strongest": null, "kinetic_energy_and_motion": "P 75%, Ge 23%; stretches Ge–P"}, {"frequency_cm-1": 381, "symmetry": "A″", "area_percent_of_strongest": null, "kinetic_energy_and_motion": "P 84%; stretches Ge–P"}, {"frequency_cm-1": 387, "symmetry": "A′", "area_percent_of_strongest": null, "kinetic_energy_and_motion": "P 78%, Ge 21%; stretches Ge–P"}, {"frequency_cm-1": 393, "symmetry": "A″", "area_percent_of_strongest": null, "kinetic_energy_and_motion": "P 77%, Ge 23%; stretches Ge–P"}, {"frequency_cm-1": 398, "symmetry": "A′", "area_percent_of_strongest": null, "kinetic_energy_and_motion": "P 77%, Ge 23%; stretches Ge–P"}], "optical_modes_by_where_symmetry_allows_them": {"Raman and infrared": "16A′ + 17A″"}, "mean_electronic_permittivity": 15.9}, "structure": {"cell": {"a": 6.535, "b": 11.348, "c": 6.549, "beta": 109.2}, "sites": [["Cu", "4a", 0, 0.0843, 0], ["Ge", "4a", 0.0035, 0.2477, 0.4945], ["Ge", "4a", 0.4824, 0.0823, 0.493], ["P", "4a", 0.1103, 0.078, 0.3638], ["P", "4a", 0.1195, 0.2469, 0.8781], ["P", "4a", 0.1354, 0.4179, 0.3748]], "relaxed_in": "r²SCAN", "starting_structure": "a calculated one from the Alexandria database"}, "ground_state": {"method": "r²SCAN", "program": "dft", "energy_above_hull_meV_per_atom": 0, "magnetic_order": "none"}, "notes_on_the_results": {"notes": ["In r²SCAN the crystal has almost no gap, so any laser would be in resonance.", "In r²SCAN the least direct gap is only 0.61 eV, under our limit of 0.7 eV, below which a response of third order depends strongly on the gap, and may not be converged. So the lines' areas are unsettled, and nothing that rests on them counts as a value.", "By the unsettled areas, the line of largest area, at 125 cm⁻¹ and of symmetry A″, has an efficiency of 9259 × 10⁻⁹ per cm and steradian, and 13% of the area of all the transverse lines. Together, they have 73682 × 10⁻⁹ per cm and steradian.", "The line at 329 cm⁻¹ is 96% as strong as the strongest, so a small error could make them change places.", "In the vibration at 125 cm⁻¹, with the largest move of an atom taken as 0.1 Å, the first-order changes of length include −0.02 to +0.02 Å for Cu–P (2.25 to 2.27 Å long) and −0.02 to +0.02 Å for Ge–P (2.30 to 2.37 Å long, and changing most at 2.37).", "For the three strongest lines by the unsettled areas, the sites with at least 15% of the kinetic energy are: Ge1 (44%) and Cu (24%) in the A″ line at 125 cm⁻¹; P2 (49%), P3 (26%) and P1 (20%) in the A′ line at 329 cm⁻¹; Ge1 (33%), Cu (31%) and Ge2 (18%) in the A′ line at 145 cm⁻¹. An element's sites are numbered in the structure's order.", "With a least direct gap of only 0.61 eV in r²SCAN, the Raman strengths are rough, and in our test a gap of 1.2 eV gave ZnO the wrong strongest line. They grow fast as a gap narrows, so any error in the gap shows in them, and a laser of 2.33 eV that is near the real gap, or above it, gives other strengths, by resonance.", "Polar modes are given at their transverse frequencies, with only the Raman area that is scattered within about 15 cm⁻¹ of those. Their longitudinal and oblique waves scatter at other frequencies, up to 405 cm⁻¹, and are left out of the lines, the total and the shares.", "The remaining notes are on the crystal's structure and ground state.", "In r²SCAN, a gap as narrow as this crystal's is often half the real one, or less."]}, "run_times": {"this_property": ["r²SCAN DFPT Γ-point phonons, permittivity and Born charges with their ground state (12 atoms, 192 k-points, 1,300-point k-mesh for the density and further k-points of its own for the field's response): 7.3 min on 16 vCPUs (AMD EPYC).", "r²SCAN DFPT Raman tensors and χ⁽²⁾ with their ground state (12 atoms, 4×4×4 k-mesh, 441-point k-mesh for the density and further k-points of its own for the field's response): 54 min on 16 vCPUs (AMD EPYC).", "Together these used 16 vCPU-hours."]}}